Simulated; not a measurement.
{"formula": "BaVSbO6", "space_group": "P-31c", "property": "Bader charges", "method": {"name": "r²SCAN, with Bader's analysis of the density", "program": "our DFT code", "known_error": "In our tests on over 100 crystals, our DFT code's and VASP's mean charges of an element differed by 0.01 e in the median, and by about 0.3 e at most, in perchlorates, where our DFT code's match a calculation with all the electrons."}, "notes": ["A Bader charge is not an oxidation state: in a salt it's usually smaller, and in an alloy it also counts how the atoms share the space.", "Our own script averages the atoms' charges, and gives any maximum of the density on a bond between two like atoms of a non-metal or metalloid to those atoms.", "The values leave out spin–orbit coupling.", "The remaining notes are on the crystal's structure and ground state.", "The gap in r²SCAN is typically 20 to 30% too narrow, by our tests."], "values": {"mean_charges_e": {"Ba": 1.72, "V": 2.38, "Sb": 3.05, "O": -1.19}, "mean_basin_volumes_Å3": {"Ba": 25.7, "V": 6.2, "Sb": 9.2, "O": 15.4}}, "structure": {"cell": {"a": 5.197, "c": 11.428}, "sites": [["Ba", "2b", 0, 0, 0], ["V", "2c", "1/3", "2/3", 0.25], ["Sb", "2d", "2/3", "1/3", 0.25], ["O", "12i", 0.0142, 0.4034, 0.1543]], "relaxed_in": "r²SCAN", "starting_structure": "a calculated one from the Alexandria database"}, "ground_state": {"method": "r²SCAN", "program": "our DFT code", "energy_above_hull_meV_per_atom": 90, "magnetic_order": "none"}, "run_times": {"this_property": ["Our DFT code, r²SCAN single point with Bader charges (18 atoms, 196 k-points): 25 s on 4 vCPUs (AMD EPYC)."]}}